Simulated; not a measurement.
{"formula": "TiVMn2", "space_group": "P4/mmm", "property": "magnetocrystalline anisotropy and orbital moments", "method": {"name": "r²SCAN with spin–orbit coupling, in the projected form, by second variation, summed by tetrahedra", "program": "dft", "known_error": "On 20 ferromagnetic metals in our tests, given their measured structures and orders, it had the measured easy direction for 16 and the anisotropy constant within a factor of two for 10, but another order can reverse its sign. r²SCAN has no unique form for spins that can tilt. On 60 random magnets with small cells, in the DFT code but with smearing, older PAW data and coarser k-meshes, the spin–orbit part in its multicollinear form, which we trust less, differed from the projected form's by a median of 21%, and had the other sign for 6. In the projected form, second variation came within 10% of self-consistent runs for 56 of the 58 of those that had both."}, "notes": ["In the calculated order, spins are opposed in all of the Mn–V pairs at 2.55 Å and in none of the Mn–Mn pairs at 2.89 Å. The real crystal's pattern can be another.", "The anisotropy is for 0 K, and includes the dipolar energy. We haven't tested the orbital moments against measurements.", "The remaining notes are on the crystal's structure and ground state.", "r²SCAN can give a metal moments that are too large, or that the real one lacks, and can choose the wrong order."], "structure": {"cell": {"a": 2.973, "c": 6.077}, "sites": [["Ti", "1a", 0, 0, 0], ["V", "1b", 0, 0, 0.5], ["Mn", "2h", 0.5, 0.5, 0.2622]], "relaxed_in": "r²SCAN", "starting_structure": "a calculated one from the Open Quantum Materials Database"}, "values": {"anisotropy_constant_MJ_per_m3": -0.028, "anisotropy_energy_meV_per_magnetic_atom": -0.0032, "easy_plane_at_right_angles_to": "c", "direction_is_clear_of_the_k_point_error": true, "field_that_turns_it_out_of_the_plane_T": 0.29, "spin_magnetisation_T": 0.24, "orbital_moments_μB": {"spins along c": {"Ti": -0.012, "V": -0.023, "Mn": 0.01}, "spins along a": {"Ti": -0.014, "V": -0.023, "Mn": 0.01}}}, "ground_state": {"method": "r²SCAN", "program": "dft", "energy_above_hull_meV_per_atom": 6, "magnetic_order": "ferrimagnetic"}, "notes_on_the_results": {"notes": ["Spin–orbit coupling is added to the collinear state by second variation. In r²SCAN the spin moments within atomic spheres are Ti −0.95, V −1.83, Mn 2.35 μB. The magnetic atoms are taken to be those of V and Mn.", "The spins lie in the plane at right angles to c. Along c they cost 0.0032 meV per magnetic atom more, so K = −0.0285 MJ/m³, to within about 0.0077 from the k-points and how they are summed.", "In meV per magnetic atom, the energy along a less that along c is made of +0.0003 from spin–orbit coupling in second variation with smearing, −0.0001 from removing the smearing and −0.0034 from the dipolar fields between the atoms (without a sample's shape). Half the change in each element's spin–orbit energy is Ti +0.0002, V −0.0004, Mn +0.0005. That splits what two elements cause together equally between them, and would add up to the first part if second order were exact.", "Orbital moments are means over a site's atoms, projected on orthogonalised (Löwdin) atomic orbitals, in second variation, and positive where parallel to the atom's spin.", "As a magnet it has no easy axis, and so no magnetic hardness.", "The dipolar part is summed over the spin density of the run without spin–orbit coupling. It leaves out each atom's field on itself, taking an atom to be all the points that lie nearest to it. With touching spheres as the atoms, it would be −0.0033 meV per magnetic atom, in place of −0.0034.", "In its projected form, r²SCAN sees the spin density only along the direction that is being tested, so a tilt of the spins away from that direction has no exchange field.", "The finest k-mesh has 8,112 points. The directions' energies are summed on it by tetrahedra, which have no smearing but converge more slowly with the k-mesh. The density, the spin and orbital moments and the elements' shares have a Gaussian smearing of 0.1 eV. The PAW data and the cutoff, of 528 eV, are the defaults of the DFT code."]}, "run_times": {"this_property": ["r²SCAN single point (4 atoms, 1,014 k-points, spin-polarised): 14 s on 4 vCPUs (Intel Xeon).", "NumPy and SciPy, dipolar sum over the spin density: 1 s on 4 vCPUs (Intel Xeon).", "r²SCAN single point with force-theorem magnetic anisotropy, continued from the converged state (4 atoms, 1,014 k-points, 8,112-point k-mesh for the non-self-consistent bands, spin-polarised): 85 s on 4 vCPUs (Intel Xeon).", "Together these used 6.7 vCPU-minutes."]}}